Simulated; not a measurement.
{"formula": "CdIn2Cl2F2", "space_group": "C2/m", "property": "effective masses", "method": {"name": "r²SCAN+rVV10 without spin–orbit coupling or phonons, as the bare bands' conductivity masses, averaged over each edge's carriers at 300 K", "program": "The DFT code and BoltzTraP2 26.3.1", "known_error": "In our tests against HSE06 with spin–orbit coupling, r²SCAN's mean masses were 8% off for the electrons of 12 semiconductors and 13% off for the holes of nine, which were mostly too light."}, "notes": ["The layers lie in the ab plane.", "A carrier's mass is the harmonic mean over directions.", "The distance to the next band is the least at one k-point, among the states within 0.1 eV of the edge.", "Spin–orbit coupling on its heavy atoms can change the masses markedly.", "Coordinates of k are in the reciprocal axes of the conventional cell.", "The remaining notes are on the crystal's structure and ground state.", "The gap of a halide in r²SCAN+rVV10 is typically 25 to 35% too narrow, by our tests."], "structure": {"cell": {"a": 12.796, "b": 3.742, "c": 7.025, "beta": 108.64}, "sites": [["Cd", "2a", 0, 0, 0], ["In", "4i", 0.2139, 0, 0.73], ["Cl", "4i", 0.4809, 0, 0.7366], ["F", "4i", 0.1856, 0, 0.0556]], "relaxed_in": "r²SCAN+rVV10", "starting_structure": "a calculated one from the Alexandria database"}, "values": {"electron_mass_mₑ": 0.42, "electron_masses_by_direction_mₑ": {"at 2° from [10−1]": 0.36, "along b": 0.44, "at 26° from the normal to the ab plane": 0.47}, "electron_mass_within_layers_mₑ": 0.41, "electron_density_of_states_mass_mₑ": 0.73, "effective_density_of_conduction_states_at_300_K_per_cm3": 1.6e+19, "conduction_bottom_at": "near k = (0.77, 0, 0.18)", "distance_to_the_next_conduction_band_eV": 0.45, "hole_mass_mₑ": 1.3, "hole_masses_by_direction_mₑ": {"along [10−1]": 0.86, "along b": 1.3, "at 23° from the normal to the ab plane": 3.5}, "hole_mass_within_layers_mₑ": 1.1, "hole_density_of_states_mass_mₑ": 2.9, "effective_density_of_valence_states_at_300_K_per_cm3": 1.2e+20, "valence_top_at": "near k = (1, 0.33, 0)", "distance_to_the_next_valence_band_eV": 0.55}, "ground_state": {"method": "r²SCAN+rVV10", "program": "dft", "energy_above_hull_meV_per_atom": 31, "magnetic_order": "none"}, "run_times": {"this_property": ["r²SCAN+rVV10 single point with band energies, 2 runs (7 atoms, 72 k-points): 9 s (bands at 2 k-points) and 18 s (bands at 109 k-points) on 4 vCPUs (Intel Xeon).", "r²SCAN+rVV10 single point with band energies, 4 runs (7 atoms, 72 k-points): from 7 s (bands at 248 k-points) to 16 s (bands at 320 k-points) on 16 vCPUs (Intel Xeon), summing to 47 s.", "BoltzTraP2, band interpolation and Boltzmann transport (7 atoms, 4 bands, 604 irreducible k-points): 9 s on 4 vCPUs (AMD EPYC).", "Together these used 15 vCPU-minutes."]}}